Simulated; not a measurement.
{"formula": "WO(P2O7)", "space_group": "C2/m", "property": "electric field gradients and quadrupole couplings", "method": {"name": "r²SCAN+rVV10", "program": "dft", "known_error": "In our tests on 74 crystals, 83 quadrupole couplings of various elements lay typically 10% from the measured ones, and within 25% four times in five, though small ones can be far off."}, "notes": ["The gradients are for atoms at rest. Vzz is the tensor's principal value of largest size. A coupling is the size of eQVzz/h, for the isotope's tabulated quadrupole moment Q (Stone, IAEA, INDC(NDS)-0833, 2021). A site's number counts its element's sites in the structure's order.", "Spin–orbit coupling is left out, which can move the gradients at and beside W. In our tests it moved some heavy elements' by next to nothing, and Bi's in Bi₂Se₃ by over half.", "We haven't compared a gradient at W with measurement, so the known error doesn't cover it.", "The remaining notes are on the crystal's structure and ground state.", "The gap in r²SCAN+rVV10 is typically 20 to 30% too narrow, by our tests."], "caution": "Some of these results are doubtful; see the notes after them.", "values": {"sites": {"W": {"Vzz_1e21_V_per_m2": -10.5, "asymmetry": 0.89}, "P1": {"Vzz_1e21_V_per_m2": -6.47, "asymmetry": 0.29}, "P2": {"Vzz_1e21_V_per_m2": -3.27, "asymmetry": 0.61}, "O1": {"Vzz_1e21_V_per_m2": -5.64, "asymmetry": 0.07, "Vzz_axis": "towards a neighbouring W", "isotope": "17O", "quadrupole_coupling_size_MHz": 3.49, "highest_NQR_line_MHz": 1.05}, "O2": {"Vzz_1e21_V_per_m2": 10.2, "asymmetry": 0.09, "Vzz_axis": "towards a neighbouring P", "isotope": "17O", "quadrupole_coupling_size_MHz": 6.32, "highest_NQR_line_MHz": 1.89}, "O3": {"Vzz_1e21_V_per_m2": 7.31, "asymmetry": 0.2, "Vzz_axis": "towards a neighbouring P", "isotope": "17O", "quadrupole_coupling_size_MHz": 4.52, "highest_NQR_line_MHz": 1.35}, "O4": {"Vzz_1e21_V_per_m2": 14.5, "asymmetry": 0.29, "Vzz_axis": "along c", "isotope": "17O", "quadrupole_coupling_size_MHz": 9.0, "highest_NQR_line_MHz": 2.66}, "O5": {"Vzz_1e21_V_per_m2": 10.5, "asymmetry": 0.28, "Vzz_axis": "towards a neighbouring P", "isotope": "17O", "quadrupole_coupling_size_MHz": 6.51, "highest_NQR_line_MHz": 1.92}, "O6": {"Vzz_1e21_V_per_m2": 11.0, "asymmetry": 0.19, "Vzz_axis": "towards a neighbouring P", "isotope": "17O", "quadrupole_coupling_size_MHz": 6.82, "highest_NQR_line_MHz": 2.03}}}, "structure": {"cell": {"a": 15.391, "b": 5.148, "c": 6.901, "beta": 102.55}, "sites": [["W", "4i", 0.0996, 0, 0.2943], ["P", "4i", 0.3365, 0, 0.9531], ["P", "4i", 0.3406, 0, 0.3866], ["O", "4i", 0.0126, 0, 0.7554], ["O", "4i", 0.2424, 0, 0.3611], ["O", "4i", 0.2399, 0, 0.8814], ["O", "4i", 0.3733, 0, 0.1872], ["O", "8j", 0.112, 0.2648, 0.1088], ["O", "8j", 0.1141, 0.2621, 0.5012]], "relaxed_in": "r²SCAN+rVV10", "starting_structure": "a calculated one from the Materials Project"}, "ground_state": {"method": "r²SCAN+rVV10", "program": "dft", "energy_above_hull_meV_per_atom": 0, "magnetic_order": "none"}, "notes_on_the_results": {"notes": ["By Löwdin's projections, O4's p orbital along the axis of Vzz holds 1.48 electrons, and the two across it 1.81 each on average; O5's p orbital along the axis of Vzz holds 1.52 electrons, and the two across it 1.75 each on average; O6's p orbital along the axis of Vzz holds 1.52 electrons, and the two across it 1.76 each on average. These counts move charge from anions to cations, so they compare only between sites with like neighbours, and to about 0.03 electron. They can explain a change of tens of percent in a gradient, but no smaller one.", "Where the asymmetry is near 1, Vzz's sign and axis say little."]}, "run_times": {"this_property": ["r²SCAN+rVV10 single point with electric field gradients (22 atoms, 144 k-points): 17 s on 16 vCPUs (AMD EPYC).", "r²SCAN+rVV10 single point (22 atoms, 144 k-points): 21 s on 16 vCPUs (AMD EPYC).", "Together these used 10 vCPU-minutes."]}}